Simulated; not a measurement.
{"formula": "Ti2MnPtSb2", "space_group": "R3m", "property": "electric field gradients and quadrupole couplings", "method": {"name": "r²SCAN", "program": "dft", "known_error": "These runs use the DFT code's usual PAW data, as the ground state did."}, "notes": ["The gradients are for atoms at rest. Vzz is the tensor's principal value of largest size. A coupling is the size of eQVzz/h, for the isotope's tabulated quadrupole moment Q (Stone, IAEA, INDC(NDS)-0833, 2021). A site's number counts its element's sites in the structure's order.", "Spin–orbit coupling is left out, which can move the gradients at and beside Pt and Sb. In our tests it moved some heavy elements' by next to nothing, and Bi's in Bi₂Se₃ by over half.", "We haven't compared a gradient at Pt with measurement, so the known error doesn't cover it.", "The gradients are those of the magnetic state, whose order, uneven filling of the orbitals or slight distortion can give a site a gradient or an asymmetry that the structure's symmetry forbids. Where it makes a site's atoms differ, the largest is given. An NQR line leaves out the hyperfine field of that order, which would split it.", "The remaining notes are on the crystal's structure and ground state.", "r²SCAN can give a metal moments that are too large, or that the real one lacks, and can choose the wrong order."], "caution": "Some of these results are doubtful; see the notes after them.", "structure": {"cell": {"a": 4.331, "c": 21.316}, "sites": [["Ti", "3a", 0, 0, 0], ["Ti", "3a", 0, 0, 0.4942], ["Mn", "3a", 0, 0, 0.1206], ["Pt", "3a", 0, 0, 0.624], ["Sb", "3a", 0, 0, 0.2416], ["Sb", "3a", 0, 0, 0.751]], "relaxed_in": "r²SCAN", "starting_structure": "a calculated one, made by putting other elements into a structure from the Materials Project or the Crystallography Open Database and relaxing it with the learned potential PET-OMat"}, "values": {"sites": {"Ti1": {"Vzz_1e21_V_per_m2": -1.87, "asymmetry": 0.0, "isotope": "49Ti", "quadrupole_coupling_size_MHz": 11.2, "highest_NQR_line_MHz": 2.39}, "Ti2": {"Vzz_1e21_V_per_m2": 1.52, "asymmetry": 0.0, "isotope": "49Ti", "quadrupole_coupling_size_MHz": 9.1, "highest_NQR_line_MHz": 1.95}, "Mn": {"Vzz_1e21_V_per_m2": 0.02}, "Pt": {"Vzz_1e21_V_per_m2": -3.42, "asymmetry": 0.0, "Vzz_axis": "along c (along its bonds to Sb and Ti)"}, "Sb1": {"Vzz_1e21_V_per_m2": -11.2, "asymmetry": 0.0, "isotope": "121Sb", "quadrupole_coupling_size_MHz": 147, "highest_NQR_line_MHz": 44.2}, "Sb2": {"Vzz_1e21_V_per_m2": 12.2, "asymmetry": 0.0, "isotope": "121Sb", "quadrupole_coupling_size_MHz": 160, "highest_NQR_line_MHz": 47.9}}}, "ground_state": {"method": "r²SCAN", "program": "dft", "energy_above_hull_meV_per_atom": 11, "magnetic_order": "ferrimagnetic", "kind_of_order_is_decided_in_this_method": false}, "notes_on_the_results": {"notes": ["By Löwdin's projections in the DFT code, Pt's d orbitals hold 9.01 electrons, and dxy + dx²−y² − (dxz + dyz)/2 − dz² is −0.02, with z along the axis of Vzz. These counts move charge from anions to cations, so they compare only between sites with like neighbours, and to about 0.03 electron. A positive imbalance makes Vzz more positive, but uneven p orbitals, which aren't counted, often outweigh it.", "The gradient at Pt is what is left of large parts that cancel.", "At Ti1, Ti2, Mn, Sb1 and Sb2, a coarser mesh of k-points may change the gradient by up to a quarter, or by 0.04 × 10²¹ V/m² where it is small.", "At Mn the asymmetry comes out as 0.00, and 55Mn's coupling and highest NQR line as 0.185 and 0.055 MHz. Only Vzz is given as a value, and it shows only that the gradient is near zero, since in a metal so small a one may be mostly the k-mesh's noise.", "The remaining notes are on the crystal's structure and ground state.", "The magnetic order is undecided, since the lowest states are too close to rank with confidence."]}, "run_times": {"this_property": ["r²SCAN single point with electric field gradients (6 atoms, 4,000 k-points, spin-polarised): 2.0 min on 16 vCPUs (Intel Xeon).", "r²SCAN single point with electric field gradients on a coarser k-mesh as a check (6 atoms, 1,728 k-points, spin-polarised): 4.1 min on 4 vCPUs (Intel Xeon).", "r²SCAN single point (6 atoms, 864 k-points, spin-polarised): 2.5 min on 4 vCPUs (AMD EPYC).", "Together these used 59 vCPU-minutes."]}}